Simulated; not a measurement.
{"formula": "Cs2P2S6", "space_group": "Immm", "property": "electric field gradients and quadrupole couplings", "method": {"name": "r²SCAN+rVV10", "program": "dft", "known_error": "In our tests on 74 crystals, 83 quadrupole couplings of various elements lay typically 10% from the measured ones, and within 25% four times in five, though small ones can be far off."}, "notes": ["The gradients are for atoms at rest. Vzz is the tensor's principal value of largest size. A coupling is the size of eQVzz/h, for the isotope's tabulated quadrupole moment Q (Stone, IAEA, INDC(NDS)-0833, 2021). A site's number counts its element's sites in the structure's order.", "The remaining notes are on the crystal's structure and ground state.", "The gap in r²SCAN+rVV10 is typically 20 to 30% too narrow, by our tests."], "structure": {"cell": {"a": 7.136, "b": 8.711, "c": 9.458}, "sites": [["Cs", "4g", 0, 0.2655, 0], ["P", "4i", 0, 0, 0.3429], ["S", "4h", 0, 0.1791, 0.5], ["S", "8m", 0.2377, 0, 0.2361]], "relaxed_in": "r²SCAN+rVV10", "starting_structure": "a calculated one from the Materials Project"}, "values": {"sites": {"Cs": {"Vzz_1e21_V_per_m2": 4.61, "asymmetry": 0.56, "isotope": "133Cs", "quadrupole_coupling_size_MHz": 0.382, "highest_NQR_line_MHz": 0.079}, "P": {"Vzz_1e21_V_per_m2": -5.07, "asymmetry": 0.46}, "S1": {"Vzz_1e21_V_per_m2": -20.3, "asymmetry": 0.59, "Vzz_axis": "along a", "isotope": "33S", "quadrupole_coupling_size_MHz": 34.0, "highest_NQR_line_MHz": 17.9}, "S2": {"Vzz_1e21_V_per_m2": 18.9, "asymmetry": 0.17, "Vzz_axis": "towards a neighbouring P", "isotope": "33S", "quadrupole_coupling_size_MHz": 31.7, "highest_NQR_line_MHz": 15.9}}}, "ground_state": {"method": "r²SCAN+rVV10", "program": "dft", "energy_above_hull_meV_per_atom": 0, "magnetic_order": "none"}, "notes_on_the_results": {"notes": ["By Löwdin's projections, S1's p orbital along the axis of Vzz holds 1.79 electrons, and the two across it 1.29 each on average; S2's p orbital along the axis of Vzz holds 1.16 electrons, and the two across it 1.69 each on average. These counts move charge from anions to cations, so they compare only between sites with like neighbours, and to about 0.03 electron. In our tests such counts followed large changes of a gradient, but not always those of about 10%."]}, "run_times": {"this_property": ["r²SCAN+rVV10 single point with electric field gradients (10 atoms, 144 k-points): 12 s on 4 vCPUs (AMD EPYC).", "r²SCAN+rVV10 single point (10 atoms, 144 k-points): 25 s on 4 vCPUs (AMD EPYC).", "Together these used 2.5 vCPU-minutes."]}}